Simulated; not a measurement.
{"fragment": "NiCl", "formula": "NiCl", "face": "NiAl(100)", "about": "Part of a network of reactions for the thermal atomic layer deposition of NiAl on itself. The slab was cut from the crystal at rev-vdW-DF2's lattice (a = 2.881 Å), and is 8.6 Å thick, with its lowest 57% of atoms held and Al outermost. In rev-vdW-DF2 its surface energy is 26% above that of the lowest face that was tried, (110), at chemical potentials midway between those of the film's equilibria with its two neighbouring solids. In rev-vdW-DF2's tests of this slab with Cl, CO and an adatom, a finer k-mesh than the energies' moved an energy of adsorption by up to 0.02 eV (1.4%), a wider cell (where the site was the same) by 0.007 eV (0.4%), and more held layers by 0.03 eV (1.9%), where the percentages are of those energies' mean size.", "method": "Plane-wave PAW DFT. rev-vdW-DF2 made the structures and vibrations, from starts that learned potentials proposed, and r²SCAN+rVV10, optB88-vdW and RPBE are single points on those structures. optB88-vdW is close kin to rev-vdW-DF2, so their agreement shows little, and RPBE has no dispersion, so it binds large fragments too weakly. A star marks what is adsorbed. Each fragment is alone in its cell on a clean face, where a film that grows is crowded and rough. Energies are electronic, with no zero-point energy unless they say so. The slab is Al48Ni36, with its lowest 48 atoms held, in a cell of 1.00 nm² by 25 Å, with a dipole correction. Its k-mesh is 2×2 shifted for structures and 3×3 shifted for energies, which are extrapolated from a Gaussian smearing of 0.2 eV. Each energy had a search for lower electronic states. rev-vdW-DF2's also tested for a magnet, and the other methods have spin only where it found one. Free molecules and solids were relaxed in rev-vdW-DF2 too, in cells and meshes of their own, and each method has one cutoff for them and the slab. Atoms count as bonded within 1.22 times the sum of their covalent radii plus 0.1 Å, and hollows of different stacking aren't told apart. Wavenumbers are with the slab held still, so by the reduced mass the stretch of a bond to one of its atoms is too low, by up to about half where that atom is much the lighter.", "search": "The learned potential PET-MAD relaxed 40 starts, which were made by docking it at random sites. It then tried 16 changes to the lowest. Another learned potential relaxed 48 more starts. DFT relaxed 4 of the proposed structures.", "known_errors": ["Against 9 binding energies of H, O and small molecules on Ru, Rh and Ir, derived from measurements, the mean absolute error was 0.33 eV (29% of the mean size) in rev-vdW-DF2, 0.49 (43%) in r²SCAN+rVV10, 0.33 (29%) in optB88-vdW and 0.29 (25%) in RPBE. In rev-vdW-DF2, all of them were too strong. RPBE's error is mostly that of NH₃ and two alkanes, which it binds too weakly or not at all. In rev-vdW-DF2, 7 differences between them of over 0.2 eV (0.61 on average) were 25% off, and 100% had the right sign. So rev-vdW-DF2 missed our pass mark (0.2 eV and 25%, with differences under 50% off and 85% right in sign). Trends between faces are barely tested. No measured case had a halogen, a precursor or a large ligand, or was on Mo or a compound.", "In all 26 whole reactions that were checked against tabulated enthalpies (of metal halides, carbonyls and RuO₄), all four methods put the way from the gaseous precursor to the film too far uphill, by a mean 1.6 to 1.9 eV a molecule (47% to 57% of the mean size). Their spread doesn't show this error, and how it's shared among the steps is unknown.", "A random 75 early fragments were searched again, about three times as hard and from another seed. In rev-vdW-DF2 that found a state over 0.1 eV lower (3% of a mean formation energy) in 6 of them, by at most 0.8 eV. The larger ones among them had had about 50 to 65 starts on PET-MAD, where later ones have 112."], "formation_energy_eV": {"reaction": "Ni(solid) + HCl(g) → NiCl* + 0.5 H2(g)", "rev-vdW-DF2": -2.22, "r²SCAN+rVV10": -2.2, "optB88-vdW": -2.34, "RPBE": -2.01, "range": "0.33 eV, 15% of their mean size (0.14 eV without RPBE)", "signs": "agree"}, "in_rev-vdW-DF2": {"bonded": "Ni to 4 Al and 1 Ni; Cl to 1 Al", "bonds_to_the_slab_Å": {"Ni1–Al(s)": [2.34, 2.39, 2.4, 2.41], "Ni1–Ni(s)": [2.77], "Cl2–Al(s)": [2.32]}, "own_bonds_Å": {"Ni1–Cl2": 2.26}, "bader_charge_e": -2.07, "bader_charges_e": {"Ni1": -1.34, "Cl2": -0.73}, "work_function_eV": {"clean": 4.22, "with_it": 4.54}, "d_band_centre_of_the_bonded_atoms_when_clean_eV": -1.98, "largest_move_of_a_slab_atom_Å": 0.1, "structure_Å": "Ni1 0.00 0.00 1.31; Cl2 -1.95 -0.38 2.40; Ni(s) -0.05 -0.01 -1.46; Al(s) -2.04 -0.40 0.08; Al(s) 0.44 -1.98 0.04; Al(s) -0.36 2.00 0.04; Al(s) 1.95 0.39 0.08"}, "run_times": ["a search for a fragment's poses with the learned potential PET-MAD (86 atoms): 112 s on 16 vCPUs (AMD EPYC).", "relaxations with a learned potential, and not DFT (86 atoms): 6 s on one shared H100.", "rev-vdW-DF2 relaxation of a slab, 5 runs (84 to 86 atoms): 53 to 292 s each on 16 vCPUs (AMD EPYC, Intel Xeon).", "rev-vdW-DF2 single point on a slab, with a search for lower electronic states, 3 runs (84 to 86 atoms): 25 to 516 s each on 16 vCPUs (AMD EPYC, Intel Xeon).", "r²SCAN+rVV10 single point on a slab, with a search for lower electronic states, 2 runs (84 to 86 atoms): 90 to 214 s each on 16 vCPUs (AMD EPYC, Intel Xeon).", "optB88-vdW single point on a slab, with a search for lower electronic states, 2 runs (84 to 86 atoms): 37 to 152 s each on 16 vCPUs (AMD EPYC, Intel Xeon).", "RPBE single point on a slab, with a search for lower electronic states, 2 runs (84 to 86 atoms): 31 to 58 s each on 16 vCPUs (AMD EPYC, Intel Xeon).", "rev-vdW-DF2 force constants of an adsorbate by finite differences in the DFT code (86 atoms): 398 s on 16 vCPUs (Intel Xeon)."]}